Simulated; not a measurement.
{"material": "amorphous Er₂Ti₂O₇ on GaN", "family": "amorphous insulators on GaN and silicon carbide", "design": {"channel": "GaN", "host": "Ti", "guest": "Er", "share": 0.5, "nitrogen": 0}, "what": "one cell of amorphous Er₂Ti₂O₇", "formula": "Er18Ti18O63", "method": "Quenched from the melt with the learned potential PET-MAD, which also gave the vibrations, and relaxed with its cell in r²SCAN (our DFT code). The gap with vibrations is from one snapshot, so its difference from the gap at rest is noisy. A gap is at Γ. It passes over one filled level for every 20 anions, and up to as many empty ones that are spread over fewer than ten atoms. The optical permittivity is from r²SCAN in VASP.", "check_against_measurements": {"summary": "Barriers for holes were compared with 18 photoemission values from three groups, mostly of simple oxides on GaN. A change of insulator within one group's values was 0.63 eV off, against 1.03 eV for predicting no change, but among the metal oxides alone it was hardly better than predicting no change. Barriers for electrons failed the same check (1.6 eV off, no better than no change), and oxynitrides, the interface's own dipole and the other properties are unchecked.", "properties": {"barrier for holes": {"bar": "missed, with an error in a change of 0.63 eV, where 0.5 was allowed and predicting no change gives 1.03", "least_change_taken_as_resolved": "0.65 eV"}}, "failed": {"barrier for electrons": "an error in a change of 1.63 eV, against a bar of 0.50 and 1.60 for predicting no change"}}, "known_limit": "Against 12 measured cases on GaN and SiC, ten of this method's conduction edges were within about 0.8 eV, as often high as low. MgO's was about 3 eV too low, and that of an oxide of Al and Ti 1.5 eV too high. So a change in the barrier for electrons between insulators was no better than predicting none. Where our DFT code holds a lanthanide's 4f shell in the core, it uses pslibrary's PAW files with an added f projector. That projector was set by agreement with VASP, so a repeat in VASP isn't wholly independent.", "caveats": ["The learned potential treated Er as Y. DFT has Er with its 4f shell in the core, so the edges leave out any 4f levels.", "By our own rule, a cell is partly crystallised if its cations' strongest Bragg peak is over half a perfect crystal's. Glassy ones have 0.15 to 0.4 of it, and some lie between.", "The hybrid's gaps of these glasses can miss those of real films by about 2 eV either way. Silica's is 9.9 eV against a measured 8.9 (Afanas'ev and Stesmans, 2000), and MgO's barriers on GaN are 2.3 eV for holes and 0.1 for electrons, against a measured 1.2 and 2.8 (Supardan and colleagues, 2019)."], "quench_ps": 13.8, "partly_crystallised": false, "density_g_cm3": 6.011, "optical_permittivity_zz": 4.02, "gap_ev": {"r2scan": 3.758, "hse06": 5.008, "dielectric_dependent_pbe0": 5.769, "dielectric_dependent_pbe0_with_vibrations": 5.559}, "cations": {"Er": {"anions_around": 7.0, "median_bond_angstrom": 2.278}, "Ti": {"anions_around": 5.333, "median_bond_angstrom": 1.905}}, "largest_force_left_ev_angstrom": 0.036, "structure_from_learned_potential": {"lattice_angstrom": [[11.183, 0.0, 0.0], [0.0, 11.183, 0.0], [0.0, 0.0, 11.183]], "sites_fractional": [["O", 0.6601, 0.0187, 0.7085], ["Ti", 0.0169, 0.3935, 0.701], ["O", 0.2086, 0.0997, 0.4557], ["O", 0.467, 0.1982, 0.2611], ["Ti", 0.5627, 0.8441, 0.3666], ["Ti", 0.8172, 0.9757, 0.7366], ["O", 0.9004, 0.5985, 0.2521], ["Ti", 0.8871, 0.8585, 0.4964], ["O", 0.5677, 0.5127, 0.3089], ["O", 0.6599, 0.4598, 0.0582], ["Er", 0.8412, 0.0172, 0.2011], ["O", 0.7398, 0.4531, 0.4632], ["O", 0.4658, 0.6117, 0.9161], ["O", 0.4575, 0.048, 0.0626], ["O", 0.9039, 0.6753, 0.9257], ["Er", 0.055, 0.7164, 0.3034], ["Er", 0.6644, 0.0434, 0.5155], ["Er", 0.3074, 0.8796, 0.1597], ["O", 0.1967, 0.5774, 0.9574], ["Er", 0.3132, 0.2278, 0.1193], ["O", 0.9938, 0.0941, 0.3002], ["O", 0.4923, 0.889, 0.8279], ["Ti", 0.8026, 0.5488, 0.9859], ["Er", 0.627, 0.3204, 0.3098], ["O", 0.1046, 0.9459, 0.8722], ["O", 0.4487, 0.9354, 0.284], ["O", 0.1541, 0.5099, 0.651], ["O", 0.9355, 0.8753, 0.0709], ["O", 0.3547, 0.4434, 0.4294], ["Ti", 0.0562, 0.6606, 0.6158], ["Ti", 0.7804, 0.2814, 0.0692], ["O", 0.7964, 0.3443, 0.23], ["Er", 0.5618, 0.613, 0.1285], ["O", 0.0476, 0.3202, 0.832], ["O", 0.9145, 0.865, 0.3391], ["O", 0.6303, 0.7333, 0.2767], ["O", 0.1796, 0.3786, 0.1222], ["O", 0.7193, 0.2174, 0.4497], ["O", 0.2372, 0.1665, 0.9434], ["Ti", 0.4176, 0.5609, 0.3477], ["Ti", 0.2186, 0.5393, 0.1194], ["Er", 0.7634, 0.6283, 0.3823], ["Er", 0.8, 0.6763, 0.7373], ["O", 0.1642, 0.722, 0.1375], ["O", 0.8756, 0.3274, 0.6432], ["O", 0.7231, 0.6875, 0.0548], ["Ti", 0.4414, 0.7716, 0.937], ["O", 0.4766, 0.7881, 0.0878], ["Er", 0.5701, 0.4136, 0.8888], ["Ti", 0.162, 0.1463, 0.6079], ["O", 0.7481, 0.8506, 0.843], ["O", 0.7045, 0.9468, 0.0632], ["O", 0.3699, 0.5591, 0.1844], ["O", 0.273, 0.1772, 0.7154], ["O", 0.905, 0.176, 0.068], ["O", 0.4965, 0.9022, 0.5299], ["O", 0.8467, 0.0087, 0.5627], ["Ti", 0.5152, 0.8116, 0.6712], ["Er", 0.1654, 0.4466, 0.459], ["O", 0.685, 0.255, 0.9339], ["O", 0.4646, 0.1524, 0.8308], ["O", 0.9511, 0.5552, 0.6994], ["Er", 0.6265, 0.0653, 0.9114], ["O", 0.4158, 0.3283, 0.9895], ["O", 0.2915, 0.8328, 0.9527], ["O", 0.9063, 0.6844, 0.5169], ["O", 0.7319, 0.5233, 0.8434], ["Er", 0.2924, 0.5744, 0.7811], ["Ti", 0.8395, 0.3327, 0.4871], ["O", 0.1354, 0.5345, 0.2729], ["O", 0.4177, 0.7176, 0.3968], ["O", 0.3942, 0.4063, 0.7703], ["O", 0.0712, 0.8468, 0.5424], ["O", 0.9195, 0.8391, 0.7001], ["Ti", 0.7961, 0.8255, 0.0008], ["O", 0.8462, 0.0713, 0.8551], ["Er", 0.3143, 0.0062, 0.8408], ["O", 0.3761, 0.7283, 0.6711], ["Ti", 0.0865, 0.9086, 0.7062], ["O", 0.6571, 0.9893, 0.32], ["O", 0.0381, 0.0722, 0.6925], ["O", 0.1566, 0.6503, 0.4777], ["O", 0.7183, 0.8266, 0.4769], ["O", 0.2432, 0.9487, 0.6638], ["Ti", 0.3504, 0.2647, 0.8456], ["Er", 0.0265, 0.1405, 0.9071], ["Ti", 0.1375, 0.038, 0.3218], ["Er", 0.2797, 0.827, 0.5047], ["O", 0.8924, 0.419, 0.0295], ["Er", 0.0862, 0.7578, 0.9579], ["O", 0.2204, 0.0619, 0.1831], ["O", 0.1098, 0.2971, 0.5853], ["O", 0.189, 0.8755, 0.3273], ["O", 0.9785, 0.3799, 0.4083], ["O", 0.1305, 0.7327, 0.748], ["Er", 0.9772, 0.4193, 0.2143], ["O", 0.6772, 0.1654, 0.1611], ["Ti", 0.5412, 0.0659, 0.2011], ["O", 0.6208, 0.698, 0.6664]]}, "structure_after_r2scan": {"lattice_angstrom": [[10.787, 0.069, 0.07], [0.069, 10.773, -0.019], [0.07, -0.019, 11.602]], "sites_fractional": [["O", 0.6581, 0.0032, 0.6915], ["Ti", 0.0049, 0.3931, 0.6936], ["O", 0.193, 0.0716, 0.4652], ["O", 0.4552, 0.1967, 0.2524], ["Ti", 0.5653, 0.8334, 0.36], ["Ti", 0.8273, 0.9886, 0.7183], ["O", 0.9281, 0.5909, 0.2473], ["Ti", 0.9026, 0.862, 0.49], ["O", 0.5473, 0.5043, 0.2961], ["O", 0.661, 0.4574, 0.0571], ["Er", 0.8439, 0.034, 0.2012], ["O", 0.7253, 0.4573, 0.4659], ["O", 0.4686, 0.6143, 0.9036], ["O", 0.4332, 0.0445, 0.0705], ["O", 0.9116, 0.6766, 0.9264], ["Er", 0.0794, 0.7015, 0.3169], ["Er", 0.6659, 0.0356, 0.5027], ["Er", 0.3039, 0.8804, 0.1638], ["O", 0.2022, 0.5782, 0.9513], ["Er", 0.3013, 0.2179, 0.1168], ["O", 0.9877, 0.1389, 0.2971], ["O", 0.4932, 0.8956, 0.8345], ["Ti", 0.8095, 0.5466, 0.9886], ["Er", 0.6106, 0.3177, 0.3182], ["O", 0.094, 0.9463, 0.8724], ["O", 0.4517, 0.9299, 0.2785], ["O", 0.1539, 0.504, 0.6544], ["O", 0.9358, 0.887, 0.0763], ["O", 0.3667, 0.4236, 0.4319], ["Ti", 0.0613, 0.6612, 0.6072], ["Ti", 0.7645, 0.2896, 0.078], ["O", 0.785, 0.3608, 0.2388], ["Er", 0.5677, 0.6112, 0.1408], ["O", 0.0298, 0.3267, 0.8266], ["O", 0.9628, 0.9046, 0.3441], ["O", 0.6511, 0.7239, 0.2755], ["O", 0.1635, 0.3774, 0.1278], ["O", 0.7096, 0.2161, 0.4488], ["O", 0.2205, 0.1658, 0.9494], ["Ti", 0.3841, 0.5479, 0.3326], ["Ti", 0.2206, 0.5386, 0.1074], ["Er", 0.7851, 0.6159, 0.3749], ["Er", 0.8014, 0.6809, 0.7598], ["O", 0.1604, 0.7113, 0.1375], ["O", 0.8616, 0.3238, 0.6369], ["O", 0.7226, 0.6916, 0.0496], ["Ti", 0.4469, 0.7737, 0.9437], ["O", 0.4776, 0.7845, 0.0911], ["Er", 0.5637, 0.4158, 0.8962], ["Ti", 0.1558, 0.1323, 0.6154], ["O", 0.764, 0.8702, 0.852], ["O", 0.6936, 0.9629, 0.0616], ["O", 0.3766, 0.5496, 0.1565], ["O", 0.2556, 0.179, 0.7297], ["O", 0.8977, 0.1747, 0.0667], ["O", 0.5011, 0.8994, 0.5203], ["O", 0.8528, 0.0174, 0.5508], ["Ti", 0.5195, 0.8282, 0.6735], ["Er", 0.1757, 0.4356, 0.4721], ["O", 0.6716, 0.2498, 0.9495], ["O", 0.4589, 0.1524, 0.8391], ["O", 0.936, 0.562, 0.6741], ["Er", 0.6327, 0.0589, 0.8941], ["O", 0.3993, 0.3334, 0.9909], ["O", 0.2884, 0.8346, 0.9591], ["O", 0.9416, 0.6835, 0.476], ["O", 0.7385, 0.5156, 0.851], ["Er", 0.2935, 0.5834, 0.7779], ["Ti", 0.8322, 0.3342, 0.4855], ["O", 0.1958, 0.5324, 0.2962], ["O", 0.4214, 0.71, 0.3821], ["O", 0.3951, 0.4087, 0.7754], ["O", 0.0874, 0.8439, 0.5519], ["O", 0.9116, 0.8321, 0.6786], ["Ti", 0.7956, 0.8378, 0.0055], ["O", 0.8321, 0.0966, 0.8343], ["Er", 0.307, 0.0084, 0.8517], ["O", 0.3811, 0.7343, 0.6688], ["Ti", 0.0928, 0.896, 0.7143], ["O", 0.662, 0.9877, 0.3151], ["O", 0.0226, 0.0627, 0.6939], ["O", 0.1838, 0.6451, 0.4892], ["O", 0.7388, 0.8215, 0.4599], ["O", 0.2482, 0.9503, 0.675], ["Ti", 0.3389, 0.2706, 0.8518], ["Er", 0.0124, 0.1479, 0.9088], ["Ti", 0.1106, 0.0294, 0.33], ["Er", 0.2908, 0.8331, 0.499], ["O", 0.8978, 0.4164, 0.043], ["Er", 0.0893, 0.76, 0.9654], ["O", 0.2015, 0.056, 0.1959], ["O", 0.1004, 0.2867, 0.584], ["O", 0.2039, 0.8618, 0.3295], ["O", 0.9774, 0.3965, 0.4151], ["O", 0.1255, 0.7259, 0.7545], ["Er", 0.9787, 0.3963, 0.2246], ["O", 0.6777, 0.1737, 0.1772], ["Ti", 0.5382, 0.0615, 0.194], ["O", 0.6338, 0.717, 0.6721]]}, "run_times": ["r²SCAN and HSE06 on the channel's crystal in our DFT code (4 atoms): 11 s on 16 vCPUs (Intel Xeon).", "melt, quench and vibrations of the glass with PET-MAD, 6 runs (99 atoms): 1,523 to 1,860 s each on 4 vCPUs (AMD EPYC).", "r²SCAN relaxation of the glass in our DFT code, 6 runs (99 atoms): 269 to 565 s each on 16 vCPUs (Intel Xeon).", "levels of the glass in our DFT code, once with HSE06 and twice with dielectric-dependent PBE0, 6 runs (99 atoms): 310 to 851 s each on 16 vCPUs (Intel Xeon).", "melt and quench of the insulator on the channel with PET-MAD, 10 runs (287 atoms): 720 to 1,606 s each on 16 vCPUs (AMD EPYC, Intel Xeon).", "r²SCAN relaxation of the stack in our DFT code, 10 runs (377 atoms): 509 to 1,516 s each on 16 vCPUs (AMD EPYC, Intel Xeon)."]}